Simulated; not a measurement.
{"formula": "C14H12S6", "space_group": "C2/c", "property": "relaxed structure and formation energy", "method": {"name": "r²SCAN+rVV10", "program": "dft", "known_error": "On molecular and organic crystals with hydrogen in our tests, none with a Hubbard U, it put 14 formation energies 0.1 eV per atom below their measured enthalpies, and made volumes 5% too small, on average. Its competing phases and elements may have used any of our builds. Put on one zero, their energies agreed within 0.13 meV per atom in nine of ten, but about one magnetic run in fifty ended in another state."}, "notes": ["The hull is built from a list of measured and predicted phases of these elements, in the same method. Most of those were relaxed by a learned potential and then loosely by DFT, which in a few left the potential's cell as it was.", "The formation energy leaves out zero-point energy, which matters with so much hydrogen.", "The cohesive energy is relative to free atoms, and not to free molecules.", "An organic compound can lie far above the hull and still keep, since its bonds change only over high barriers.", "The groups are judged by their atoms' distances, and leave out bonds to metals.", "A label such as C1 counts that element's sites, in the structure's order.", "The formation energy is relative to graphite, H₂ molecules and orthorhombic S₈.", "Our list of phases has no other structure of this formula, so none was compared.", "In a crystal of molecules, the gap in r²SCAN+rVV10 was typically 35 to 45% narrower than by G₀W₀ in our tests."], "structure": {"cell": {"a": 18.719, "b": 6.896, "c": 13.466, "beta": 119.53}, "sites": [["C", "8f", 0.028, 0.2373, 0.232], ["C", "8f", 0.0722, 0.2833, 0.9016], ["C", "8f", 0.0971, 0.2628, 0.1074], ["C", "8f", 0.1224, 0.2824, 0.0284], ["C", "8f", 0.162, 0.2673, 0.2229], ["C", "8f", 0.1804, 0.202, 0.6609], ["C", "8f", 0.238, 0.2912, 0.2341], ["H", "8f", 0.0074, 0.3022, 0.8759], ["H", "8f", 0.0784, 0.1474, 0.8645], ["H", "8f", 0.0901, 0.4018, 0.8645], ["H", "8f", 0.1348, 0.131, 0.6769], ["H", "8f", 0.1578, 0.3474, 0.628], ["H", "8f", 0.184, 0.1203, 0.5939], ["S", "8f", 0.0014, 0.2211, 0.4135], ["S", "8f", 0.1345, 0.2293, 0.3281], ["S", "8f", 0.2283, 0.3075, 0.1001]], "relaxed_in": "r²SCAN+rVV10", "before_relaxation": {"source": "a measured one from the Crystallography Open Database", "space_group": "C2/c", "cell": {"a": 19.065, "b": 7.127, "c": 13.559, "beta": 119.49}, "sites": [["C", "8f", 0.028, 0.241, 0.2335], ["C", "8f", 0.0732, 0.2642, 0.9054], ["C", "8f", 0.0964, 0.2533, 0.1105], ["C", "8f", 0.1218, 0.2628, 0.0319], ["C", "8f", 0.1599, 0.2542, 0.2248], ["C", "8f", 0.1845, 0.2331, 0.658], ["C", "8f", 0.235, 0.2644, 0.2368], ["H", "8f", 0.0169, 0.264, 0.8826], ["H", "8f", 0.0858, 0.1548, 0.8758], ["H", "8f", 0.0858, 0.3747, 0.8767], ["H", "8f", 0.1543, 0.1267, 0.6598], ["H", "8f", 0.1559, 0.3462, 0.654], ["H", "8f", 0.1917, 0.2248, 0.5929], ["S", "8f", 0.0014, 0.2365, 0.4127], ["S", "8f", 0.1319, 0.238, 0.3289], ["S", "8f", 0.2262, 0.2729, 0.1038]]}}, "values": {"formation_energy_eV_per_atom": 0.05, "energy_above_hull_meV_per_atom": 170, "cohesive_energy_eV_per_atom": 4.78, "band_gap_eV": 2.15, "gap_is_direct": true, "least_direct_gap_eV": 2.15, "density_g_per_cm3": 1.64, "volume_Å3_per_atom": 11.82, "magnetic_order": "none", "covalent_groups_of_non_metals_per_formula_unit": {"C14H12S6": 1}, "dimensions_of_bonding": 0, "is_polar": false, "nearest_neighbours_Å": {"C–H": 1.09, "C–C": 1.35, "C–S": 1.73}, "neighbours": {"C1": "1 C at 1.35 Å and 2 S at 1.76 Å", "C2 and C6": "3 H at 1.09 Å and 1 C at 1.49 Å", "C3, C4, C5 and C7": "2 C at 1.37 to 1.49 Å (114 to 130° apart) and 1 S at 1.73 to 1.75 Å", "H1, H2, H3, H4, H5 and H6": "1 C at 1.09 Å", "S1, S2 and S3": "2 C at 1.73 to 1.76 Å (94 to 95° apart)"}, "lowest_mixture_of_other_formulas": [{"formula": "CH4", "space_group": "I-43m", "share_of_atoms": 0.469, "formation_energy_eV_per_atom": -0.258, "structure_is_from": "the Materials Project"}, {"formula": "C", "share_of_atoms": 0.344}, {"formula": "S", "share_of_atoms": 0.188}], "energy_above_that_mixture_meV_per_atom": 170}, "measured": ["Measured at 290 K: a = 19.065 Å, b = 7.127 Å, c = 13.559 Å and β = 119.49° (Sun et al., RSC Adv., 2016; COD 7226280). The relaxed volume is 5.7% smaller. In the measured cell, the relaxed fractional coordinates put every atom but H within 0.26 Å of its measured place, and every H within 0.77 Å. A measured place of H is often rough, above all where it was found with X-rays, which hardly see H and put it too near the atom that it is bonded to."], "notes_on_the_results": {"notes": ["DFT reaches this structure both by itself and after a learned potential has taken the relaxation's first steps. No distortion of lower symmetry was looked for, except any that an order of spins or orbitals brings, so the crystal may be unstable against one.", "Its volume ends 6% smaller than in the measured structure from which it began. The calculation leaves out thermal and zero-point expansion.", "The strongest bonds, judged by their lengths, form separate C₁₄H₁₂S₆ groups, and the shortest contact between those is H–H at 2.67 Å. Between atoms other than H it is S–S at 3.27 Å.", "No moments survive from a start with parallel spins.", "The band gap is direct, at Γ."]}, "run_times": {"relaxation_and_ground_state": ["The learned potential PET-MAD, first guess at the structure, which DFT may not use (64 atoms): 61 s on 4 vCPUs (AMD EPYC).", "r²SCAN+rVV10 single point, 2 runs (64 atoms, 16 k-points, spin-polarised): 10 to 17 s each on 16 vCPUs (AMD EPYC).", "r²SCAN+rVV10 relaxation, 3 runs (64 atoms): from 18 s (60 k-points, 2 steps) to 45 s (16 k-points, 16 steps) on 16 vCPUs (AMD EPYC), summing to 84 s.", "r²SCAN+rVV10 single point with band energies, 2 runs (64 atoms, 24 k-points): 8 s (bands at 5 k-points) and 21 s (bands at 50 k-points) on 16 vCPUs (AMD EPYC).", "Together these used 41 vCPU-minutes."]}}